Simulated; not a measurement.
{"formula": "SnS2", "space_group": "Fd-3m", "property": "lattice thermal conductivity", "of": {"temperature_K": 300}, "method": {"name": "the phonons' Boltzmann equation with three-phonon, four-phonon and isotope scattering, and wave-like tunnelling between branches, on forces from r²SCAN", "program": "The DFT code, phono3py 4.13 and FourPhonon 1.3, with our own scripts for the force constants", "known_error": "In our test of r²SCAN near 300 K on 44 crystals that are bonded in three dimensions, it lay typically 13% above single crystals' measured values and 50% above polycrystals', and one in ten was off by a factor of 2."}, "notes": ["The conductivity is a mean over directions, for the perfect lattice as it is at 0 K, whether or not that survives to this temperature.", "The force constants were fitted to the forces in 48 randomly displaced supercells, with Born charges found by perturbation theory with r²SCAN.", "The strongest bonds set the cubic forces' share, which says little of a loosely held atom.", "The carriers' medians are weighted by the heat that each mode carries, and that of the free path needn't be the product of the other two. These medians follow whichever modes still carry the heat, so more scattering can raise them.", "Branches are counted from the lowest at each wavevector.", "The phonons' mesh has 729 wavevectors, and a listed mode's share of the heat is that of all its equivalent wavevectors together. The modes nearest Γ also stand for the longer waves that the mesh misses, so their shares, and those of the lowest frequencies, depend on the mesh.", "Tunnelling between branches is in the conductivity, and is left out of the shares of the heat and of the medians.", "The grains' walls are taken to scatter every phonon.", "Wavevectors q are in the reciprocal axes of the conventional cell.", "The values leave out spin–orbit coupling.", "The remaining notes are on the crystal's structure and ground state.", "The gap in r²SCAN is typically 20 to 30% too narrow, by our tests."], "values": {"conductivity_W_per_m_K": 6.5, "isotopically_pure_conductivity_W_per_m_K": 6.6, "conductivity_in_100_nm_grains_W_per_m_K": 3.3, "frequency_below_which_heat_is_carried_in_100_nm_grains_cm-1": {"50%": 52, "90%": 176}, "percent_of_heat_by_the_lowest_three_branches_in_100_nm_grains": 73, "lattice_thermal_diffusivity_mm2_per_s": 4.1, "isochoric_heat_capacity_MJ_per_m3_K": 1.59, "heat_carriers": {"median_free_path_nm": 110, "median_speed_km_per_s": 2.3, "median_lifetime_ps": 34, "percent_of_heat_capacity_that_carries_half_the_heat": 0.66}, "frequency_below_which_heat_is_carried_cm-1": {"50%": 40, "90%": 76}, "percent_of_heat_by_frequency_cm-1": {"0 to 20": 10, "20 to 40": 39, "40 to 60": 28, "60 to 80": 14, "80 to 100": 2, "100 to 120": 0, "120 to 140": 0, "140 to 160": 0, "160 to 180": 1, "over 180": 5}, "percent_of_heat_by_branch": {"1": 25, "2": 33, "3": 28, "4": 3, "5": 2, "6": 3, "7 to 36": 7}, "modes_that_carry_the_most_heat": [{"branch": 3, "at": "q = (1/9, 1/9, 1/9)", "equivalent_wavevectors": 8, "frequency_cm-1": 29, "speed_km_per_s": 4.6, "lifetime_ps": 92, "percent_of_heat": 8.9}, {"branch": 3, "at": "q = (2/9, 0, 0)", "equivalent_wavevectors": 6, "frequency_cm-1": 29, "speed_km_per_s": 3.9, "lifetime_ps": 100, "percent_of_heat": 5.3}, {"branch": 2, "at": "q = (1/9, 1/9, 1/9)", "equivalent_wavevectors": 8, "frequency_cm-1": 14, "speed_km_per_s": 2.2, "lifetime_ps": 220, "percent_of_heat": 5.1}, {"branch": 1, "at": "q = (1/9, 1/9, 1/9)", "equivalent_wavevectors": 8, "frequency_cm-1": 14, "speed_km_per_s": 2.2, "lifetime_ps": 220, "percent_of_heat": 5.1}, {"branch": 3, "at": "q = (1/3, 1/9, 1/9)", "equivalent_wavevectors": 24, "frequency_cm-1": 49, "speed_km_per_s": 3.4, "lifetime_ps": 33, "percent_of_heat": 3.9}, {"branch": 1, "at": "q = (2/9, 0, 0)", "equivalent_wavevectors": 6, "frequency_cm-1": 20, "speed_km_per_s": 2.7, "lifetime_ps": 150, "percent_of_heat": 3.7}, {"branch": 2, "at": "q = (2/9, 0, 0)", "equivalent_wavevectors": 6, "frequency_cm-1": 20, "speed_km_per_s": 2.7, "lifetime_ps": 150, "percent_of_heat": 3.7}, {"branch": 1, "at": "q = (1/3, 1/9, 1/9)", "equivalent_wavevectors": 24, "frequency_cm-1": 30, "speed_km_per_s": 2.7, "lifetime_ps": 49, "percent_of_heat": 3.6}], "heat_capacity_weighted_anharmonic_linewidth_percent_of_frequency": 1.9, "cubic_forces_at_classical_thermal_displacements_percent_of_harmonic": 16, "four_phonon_percent_of_heat_carrying_phonons_scattering": 4, "tunnelling_percent_of_conductivity": 5}, "measured": ["Measured on SnS2 (P-3m1): thermal conductivity 3.45 W/(m K) (nanostructure, 16 nm, in the basal plane, 295 K, microfabricated thermoelectric measurement platform)."], "structure": {"origin_choice": 2, "cell": {"a": 10.44}, "sites": [["Sn", "16c", 0, 0, 0], ["S", "32e", 0.2469, 0.2469, 0.2469]], "relaxed_in": "r²SCAN", "starting_structure": "a calculated one from the Materials Project"}, "ground_state": {"method": "r²SCAN", "program": "dft", "energy_above_hull_meV_per_atom": 0, "magnetic_order": "none"}, "notes_on_the_results": {"notes": ["The conductivity would be 4% higher without four-phonon scattering, and unchanged in the relaxation-time approximation.", "Our own correction for the longest sound waves, which phono3py's mesh samples poorly, gives 15% of the conductivity.", "Tunnelling isn't calculated again for the mean values without four-phonon scattering, with one isotope of each element and in grains, but is held at 0.32 W/(m K).", "By the fitted force constants, the lowest optical mode at Γ is 64 cm⁻¹, with 82% of its kinetic energy on Sn and 18% on S; and the lowest mode of the waves that double the cell, at L, is 40 cm⁻¹, moving the atoms mostly across the wavevector, with 70% of its kinetic energy on Sn and 30% on S.", "A separate calculation of its harmonic spectrum, by frozen waves, found no imaginary mode at its own wavevectors."]}, "run_times": {"this_property": ["Drawing of randomly displaced supercells: 1 s on 4 vCPUs (AMD EPYC).", "r²SCAN single point, 50 runs: from 17 s (36 atoms, 12 k-points) to 2.3 min (60 atoms, 9 k-points) on 4 vCPUs, summing to 38 min.", "r²SCAN single point, 2 runs (60 atoms, 12 k-points): 3 s each on one H100 GPU.", "r²SCAN DFPT permittivity and Born charges with their ground state (12 atoms, 4×4×4 k-mesh, further k-points of its own for the field's response): 22 s on 4 vCPUs (AMD EPYC 9R45).", "phono3py and FourPhonon, phonon Boltzmann transport with three-phonon scattering and randomly sampled four-phonon processes, after a fit of force constants to given forces (12 atoms, 729 three-phonon q-points): 70 s on 16 vCPUs (AMD EPYC).", "Together these used 2.9 vCPU-hours and 6 s of an H100."]}}